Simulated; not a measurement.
{"formula": "Zr4Fe2N", "space_group": "Fd-3m", "property": "dilute substitutional solute", "of": {"solute": "Ni"}, "method": {"name": "r²SCAN supercell, relaxed in a fixed cell and corrected for its strain", "program": "dft", "known_error": "In pure non-magnetic metals, plain r²SCAN missed 22 measured heats of solution by 0.13 eV on average and up to 0.5, 32 changes of volume by 0.6 Å³ and up to 3.8, with transition metals' the worst, and 18 bindings with a vacancy by 0.07 eV and up to 0.2, and all three heats at saturation were 0.3 to 0.7 eV too high; no compound was checked; no magnet was checked in this functional."}, "notes": ["One atom of Ni took the place of one of Fe or Zr or N in an antiferromagnetic supercell of 56 atoms that repeats every 8.7 Å, and the atoms were relaxed in the fixed cell. Each of nine unlike sites was calculated.", "An element's sites are numbered in the order in which the structure lists them.", "The remaining notes are on the crystal's structure and ground state.", "r²SCAN can give a metal moments that are too large, or that the real one lacks, and can choose the wrong order."], "caution": "The crystal's structure or ground state is in some doubt; see the notes after the results.", "values": {"replaces": "Fe", "heat_of_solution_from_its_element_eV": -1.18, "chemical_potential_of_the_replaced_atom_for_that_heat_from_its_element_eV": -0.3, "heat_of_solution_at_saturation_eV": -0.08, "change_of_volume_Å3_per_solute_atom": -0.3, "solute_moment_μB": 0.2}, "structure": {"origin_choice": 2, "cell": {"a": 12.255}, "sites": [["Zr", "16c", 0, 0, 0], ["Zr", "48f", 0.441, 0.125, 0.125], ["Fe", "32e", 0.2064, 0.2064, 0.2064], ["N", "16d", 0.5, 0.5, 0.5]], "relaxed_in": "r²SCAN", "starting_structure": "a calculated one from the Materials Project"}, "ground_state": {"method": "r²SCAN", "program": "dft", "energy_above_hull_meV_per_atom": 55, "magnetic_order": "antiferromagnetic"}, "notes_on_the_results": {"notes": ["Its heat of solution on Fe is −1.18 eV, counted from ferromagnetic fcc Ni (space group Fm-3m), so dissolving it gives off heat. By these energies the host lies above a mixture of other phases, and so can't grow in equilibrium. The conditions that those would set stand in for its growth, with a chemical potential, counted from the element at 0 K, of −0.30 eV for Fe. The heat would be −1.16 eV on Fe, −0.11 eV on Zr1, 0.06 eV on Zr1, 1.05 eV on N, 1.10 eV on N, 2.52 eV on Zr2, 2.71 eV on Zr2 and 2.84 eV on Zr2. At saturation the heat on Fe is −0.08 eV, with chemical potentials, counted from the elements at 0 K, of −1.10 eV for Ni and −0.30 eV for Fe, in equilibrium with solid ZrFe₂ from the Materials Project, solid Zr₄N from Alexandria, solid Zr₂N from the Materials Project and solid Zr₃NiN from Alexandria. That heat depends on how stable solid Zr₄N and solid Zr₃NiN really are, for which only a predicted structure was used. With little or no cost even then, it may dissolve far beyond the dilute limit, or form a compound that isn't listed. The host lies 55 meV per atom above its competing phases of other formulas, and is taken as level with them for the chemical potentials, which is a convention: setting them by the host and some of those phases could move a heat by many times that much.", "With the Ni on Fe, relaxing moves the nearest atoms: 6 Zr by between 0.09 Å inwards and 0.03 Å outwards; 3 Fe by 0.06 Å outwards. The Ni ends 0.11 Å off the site, and as nearest neighbours has 6 Zr at 2.59 to 2.86 Å and 3 Fe at 2.97 to 3.00 Å. By the cell's stress and the host's bulk modulus, each atom of Ni would shrink the crystal by 0.3 Å³, or 2% of a mean atom's volume. The Ni has a moment of 0.16 μB. A real solute's may fluctuate or be screened, which this calculation can't show, and its size and heat depend on it. The cell has a net moment of 0.81 μB, against the solute's.", "On Fe the Ni would change the volume by −0.2 Å³, has a moment of 0.16 μB, and has 6 Zr at 2.60 to 2.90 Å and 3 Fe at 2.93 to 2.98 Å. On Zr1 it would change the volume by −9.3 Å³, has a moment of 0.78 μB, and has 6 Fe at 2.49 Å. On Zr1 it would change the volume by −11.4 Å³, has next to no moment, and has 6 Fe at 2.51 Å and 2 Zr at 3.09 Å. On N it would change the volume by +15.8 Å³, ends 0.58 Å off the site, has next to no moment, and has 6 Zr at 2.36 to 2.81 Å.", "No site between the atoms was calculated. Each cell was relaxed again after the Ni had been pushed 0.3 Å off its place, so that no symmetry could hold it. That lowered the cell's energy by 0.06 eV for the lone Ni on N, 0.05 eV for the lone Ni on N and 0.15 eV for the lone Ni on Zr2, and the results above are for those forms. A lower form may still have been missed. Zero-point motion and the entropy of vibrations are left out.", "The remaining notes are on the crystal's structure and ground state.", "In its magnetic order, a distortion strains the crystal by up to 0.3% and shifts atoms by up to 0.03 Å, which is averaged out in the structure that is given."]}, "run_times": {"this_property": ["Choice of a supercell: 2 s on 16 vCPUs (AMD EPYC).", "r²SCAN single point, 43 runs (56 atoms, spin-polarised): from 45 s (24 k-points) to 10 min (150 k-points) on 16 vCPUs, summing to 2.5 h.", "r²SCAN relaxation in a fixed cell, 30 runs (56 atoms, 24 k-points, spin-polarised): from 81 s (5 steps) to 6.1 min (9 steps) on 16 vCPUs, summing to 87 min.", "Together these used 63 vCPU-hours.", "Its runs, timed or not, include those on the perfect crystal, but not any shared ones behind its elements' energies and its competing phases."]}}